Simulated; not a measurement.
{"step": "Sc(Me-amd)Cp2* → Sc(cyclo[CCHCHCHCH])(Me-amd)(Cp)* + H*", "covered_by": "Me-amd*, 4 in the cell, or 2.0 a nm²", "abbreviations": {"Me-amd": "N,N'-dimethylacetamidinate, C4H9N2", "Cp": "cyclopentadienyl, C5H5"}, "face": "Al₃Sc(111)", "about": "Part of a network of reactions for the thermal atomic layer deposition of Al3Sc on itself. The slab was cut from the crystal at rev-vdW-DF2's lattice (a = 4.094 Å), and is 7.3 Å thick, with its lowest 50% of atoms held and Al and Sc outermost. In rev-vdW-DF2 it had the lowest surface energy of 9 endings of 5 low-index faces that aren't polar, each in its smallest cell, at chemical potentials midway between those of the film's equilibria with its two neighbouring solids. In rev-vdW-DF2's tests of this slab with Cl, CO and an adatom, a finer k-mesh than the energies' moved an energy of adsorption by up to 0.03 eV (2.3%), a wider cell (where the site was the same) by 0.04 eV (2.8%), and more held layers by 0.11 eV (7.6%), where the percentages are of those energies' mean size.", "method": "Plane-wave PAW DFT in our DFT code. rev-vdW-DF2 made the structures and vibrations, from starts that learned potentials proposed, and r²SCAN+rVV10, optB88-vdW and RPBE are single points on those structures. optB88-vdW is close kin to rev-vdW-DF2, so their agreement shows little. RPBE has no dispersion, so it binds large fragments too weakly, to the slab and to each other. A star marks what is adsorbed. Energies are electronic, with no zero-point energy unless they say so. PET-MAD ran with D3 dispersion. The slab is Al84Sc28, with its lowest 56 atoms held, in a cell of 2.03 nm² by 30 Å, with a dipole correction. Its k-mesh is 2×2 shifted for structures and 2×2 shifted for energies, which are extrapolated from a Gaussian smearing of 0.2 eV. Each energy had a search for lower electronic states. rev-vdW-DF2's also tested for a magnet, and the other methods have spin only where it found one. In a bond or a structure the slab's atoms are marked (s) and the layer's (l), and z is from the slab's highest atom under the layer alone. Atoms count as bonded within 1.22 times the sum of their covalent radii plus 0.1 Å, and hollows of different stacking aren't told apart. Wavenumbers are with the slab held still, so by the reduced mass the stretch of a bond to one of its atoms is too low, by up to about half where that atom is much the lighter. The layer is held still too, so the stretch of a heavy atom's bond to one of its light atoms can be several times too low. The layer's copies are spectators, and whatever the equation names is added to them. Every structure has that same count, which stay whole on the slab but are arranged anew, and its energy is taken against the layer alone, as its own search arranged it, which needn't be the lowest way. What is added can squeeze the spectators into the rest of a small cell, which can cost more than on a wide face at this coverage. Only a metal atom that is added, bare or in a complex, may bond to spectators, and not if one of its ligands is their like. Any other bond to one counts as another species, and so as another step. Whether such a layer would form, or last at a process's temperature, isn't tested here. Each reactant and product is at its lowest found, in a cell of its own with the whole layer. But Sc(Me-amd)Cp2* was sought by landing the free molecule, so a lower form may lie behind a barrier. A path may pass through such a form, and the values still count from the given one.", "the_layer_alone_in_rev-vdW-DF2": {"copies_by_their_bonds": {"C to 1 Al and 1 Sc; N to 1 Al and 1 Sc (×2)": 3, "N to 1 Al; N to 1 Sc": 1}}, "search": "The learned potential PET-MAD began 18 scans and 40 guesses with the bonds half made, tried tops in 64 further arrangements of the spectators, and refined the lowest. DFT tried 3 of its lowest paths, and a lower one may exist. Moves between sites, of the spectators too, are taken to be faster than the step.", "known_errors": ["Against 15 barriers of small molecules on Ru, Rh, Ir and NiAl, derived from measurements (three are those of functionals that match molecular beams, one of them RPBE), the mean absolute error was 0.41 eV (46% of the mean size) in rev-vdW-DF2, 0.50 (55%) in r²SCAN+rVV10, 0.35 (39%) in optB88-vdW and 0.16 (18%) in RPBE. On average rev-vdW-DF2 put the 7 from the gas 0.56 eV (77%) too low, the 5 splittings on the surface 0.29 eV (31%) too low and the 3 recombinations 0.28 eV (22%) too high. In rev-vdW-DF2, 29 differences between them of over 0.2 eV (0.87 on average) were 58% off, and 86% had the right sign. So rev-vdW-DF2 missed our pass mark (0.2 eV and 25%, with differences under 50% off and 85% right in sign). RPBE met it. Trends between faces are barely tested. No measured case had a halogen, a precursor or a large ligand, or was on Mo or a silicide.", "In all 26 whole reactions that were checked against tabulated enthalpies (of metal halides, carbonyls and RuO₄), all four methods put the way from the gaseous precursor to the film too far uphill, by a mean 1.6 to 1.9 eV a molecule (47% to 57% of the mean size). Their spread doesn't show this error, and how it's shared among the steps is unknown.", "That check is of clean faces. Among spectators only two values were checked, water's binding among O on Ru and CO's barrier to burning among O on Rh (with 0.44 of a layer, against the measured 0.5), and the mean absolute error was 0.18 eV (20% of the mean size) in rev-vdW-DF2, 0.33 (37%) in r²SCAN+rVV10, 0.18 (21%) in optB88-vdW and 0.27 (30%) in RPBE. These are too few for a pass.", "A lower arrangement may exist. A fragment that is no step's reactant has seldom had such a start.", "Of 161 random states and tops on covered faces, a search twice as long from another seed found one lower by over 0.1 eV for 29 (18%), by 1.12 eV at most, and only a higher one for 25. It found one for 1 of the 2 that had none.", "In 14 random cases with no spin in the narrower cells, VASP's r²SCAN+rVV10 gave the saddles' heights over their two ends within 0.008 eV of this program's on average (1.0% of their mean size), and 0.04 eV at worst."], "outcome": "The top is a saddle that was converged on DFT's forces, with a negative curvature along its mode. DFT relaxations from its two sides gave the structures before and after it. Those could stop at 0.05 eV/Å, so either may be a shelf and no true minimum.", "top_above_the_reactants_eV": {"covered": {"rev-vdW-DF2": 1.39, "r²SCAN+rVV10": 1.51, "optB88-vdW": 1.32, "RPBE": 1.26, "range": "0.25 eV, 18% of their mean size (0.19 eV without RPBE)"}}, "top_above_the_free_molecule_eV": {"covered": {"rev-vdW-DF2": 0.44, "r²SCAN+rVV10": 0.56, "optB88-vdW": 0.14, "RPBE": 2.52, "range": "2.38 eV, 260% of their mean size (0.42 eV without RPBE)", "signs": "agree"}}, "rates": {"about": "By transition-state theory, at kT/h over the highest in free energy of the top and the two sides, with no tunnelling, diffusion or count of equivalent paths. Where two fragments meet, a constant is per site, and is to be multiplied by both coverages. The adsorbate's atoms vibrate harmonically on a rigid slab, with imaginary modes and those under 50 cm⁻¹ raised to that, which understates the entropy of what is loosely bound. They leave out the layer's own vibrations and the entropy of its arrangements. The products apart have no energy here, so no rise to them is counted.", "°C": [200, 300, 400], "forward": {"rev-vdW-DF2_zero_point_change_to_the_top_eV": -0.22, "rev-vdW-DF2_prefactor_over_the_top_at_300_°C_per_s": "7.3e+12", "log10_rate_constant_per_s": {"rev-vdW-DF2": [0.3, 2.6, 4.2], "r²SCAN+rVV10": [-1.0, 1.5, 3.3], "optB88-vdW": [1.0, 3.1, 4.6], "RPBE": [1.6, 3.7, 5.1], "range": [2.6, 2.2, 1.8], "range_without_RPBE": [2.0, 1.6, 1.3]}}, "from_the_gas": {"about": "Of an ideal gas that is trapped at every collision, and then either leaves or takes this step, on 15 sites a nm². It assumes a free way to where the path begins, which may be a ready hole in the layer, so the real chance may be orders of magnitude lower.", "collisions_per_site_and_s_at_10_Pa": [5000.0, 4500.0, 4200.0], "log10_chance_per_collision_if_the_way_in_is_free": {"rev-vdW-DF2": [-10.3, -9.6, -9.1], "r²SCAN+rVV10": [-11.5, -10.6, -9.9], "optB88-vdW": [-7.1, -6.9, -6.8], "RPBE": [-32.5, -27.9, -24.7], "range": [25.4, 21.0, 17.9], "range_without_RPBE": [4.4, 3.7, 3.1]}}}, "in_rev-vdW-DF2": {"apart": {"Sc(Me-amd)Cp2*": "C to 1 Sc (×5)"}, "along_the_path": {"before": {"eV_against_the_top_on_the_structures_mesh": -1.01, "parting_C33–H34_Å": 1.11, "bonded": "no bond to the slab"}, "top": {"eV_against_the_top_on_the_structures_mesh": 0.0, "parting_C33–H34_Å": 1.72, "bonded": "C to 1 Sc; H to 1 Al and 1 Sc"}, "after": {"eV_against_the_top_on_the_structures_mesh": -0.53, "parting_C33–H34_Å": 2.84, "bonded": "C to 1 Sc; H to 2 Al and 1 Sc"}}, "at_the_top": {"bonds_to_the_slab_Å": {"C33–Sc(s)": [2.33], "H34–Al(s)": [1.97], "H34–Sc(s)": [1.99]}, "own_bonds_Å": {"Sc1–N6": 2.21, "C2–N6": 1.44, "Sc1–C7": 2.6, "N6–C7": 1.34, "C7–C8": 1.51, "Sc1–N12": 2.19, "C7–N12": 1.33, "N12–C13": 1.44, "Sc1–C17": 2.54, "Sc1–C19": 2.49, "C17–C19": 1.42, "Sc1–C21": 2.47, "C19–C21": 1.42, "Sc1–C23": 2.5, "C21–C23": 1.41, "Sc1–C25": 2.53, "C17–C25": 1.42, "C23–C25": 1.42, "Sc1–C27": 2.49, "Sc1–C29": 2.49, "C27–C29": 1.42, "Sc1–C31": 2.48, "C29–C31": 1.42, "Sc1–C33": 2.52, "C31–C33": 1.43, "Sc1–C35": 2.46, "C27–C35": 1.42, "C33–C35": 1.44}, "bader_charge_e": -0.97, "bader_charges_e": {"Sc1": 1.78, "C2": 0.35, "N6": -1.19, "C7": 1.0, "C8": 0.01, "N12": -1.2, "C13": 0.38, "C17": -0.12, "C19": -0.17, "C21": -0.16, "C23": -0.17, "C25": -0.14, "C27": -0.14, "C29": -0.17, "C31": -0.16, "C33": -0.44, "C35": -0.16}, "work_function_eV": {"the_layer_alone": 3.23, "with_it": 3.12}, "wavenumbers_cm-1": "1002i 30 43 49 54 58 69 88 91 96 102 120 131 138 153 167 197 210 215 223 247 263 272 276 296 315 346 375 386 489 546 550 571 597 606 608 617 748 751 760 779 784 789 823 833 835 835 850 861 867 888 947 1001 1004 1005 1014 1018 1041 1052 1054 1056 1075 1086 1109 1111 1126 1136 1160 1193 1216 1248 1272 1327 1338 1356 1359 1377 1379 1393 1400 1416 1421 1426 1428 1430 1436 1446 1451 1461 1523 2838 2864 2903 2908 2940 2970 2988 2995 3054 3083 3096 3106 3107 3109 3120 3126 3134 3141", "to_the_nearest_spectators_Å": ["H36–H(l) 2.22", "H26–H(l) 2.27", "H22–C(l) 2.58"]}}, "notes": ["The two faces' tops are bound in unlike ways, so their difference includes a change of path.", "In RPBE the reactant lies above the free molecule at this structure, so barriers and rates from that state mean little there."], "run_times": ["a search for a fragment's layers with the learned potential PET-MAD (247 atoms): 7,625 s on 16 vCPUs (AMD EPYC).", "anneals by molecular dynamics, and relaxations with a learned potential, and not DFT (172 atoms): 114 s on one shared H100.", "relaxations with a learned potential, and not DFT (172 atoms): 2 s on one shared H100.", "rev-vdW-DF2 relaxation of a slab in our DFT code, 4 runs (172 atoms): 374 to 449 s each on 16 vCPUs (AMD EPYC).", "rev-vdW-DF2 single point on a slab in our DFT code, with a search for lower electronic states, 4 runs (172 to 208 atoms): 64 to 314 s each on 16 vCPUs (AMD EPYC, Intel Xeon).", "a search for a fragment's poses with the learned potential PET-MAD (148 atoms): 2,035 s on 16 vCPUs (AMD EPYC).", "a search for a step's saddles with the learned potential PET-MAD, 2 runs (148 to 208 atoms): 2,694 to 3,866 s each on 16 vCPUs (AMD EPYC).", "a search for a fragment's poses among spectators with the learned potential PET-MAD (208 atoms): 1,309 s on 16 vCPUs (Intel Xeon).", "rev-vdW-DF2 search for a saddle and its ends in our DFT code, with the learned potential PET-MAD choosing the steps (208 atoms): 6,917 s on 16 vCPUs (Intel Xeon).", "r²SCAN+rVV10 single point on a slab in our DFT code, with a search for lower electronic states, 2 runs (172 to 208 atoms): 240 to 457 s each on 16 vCPUs (AMD EPYC, Intel Xeon).", "optB88-vdW single point on a slab in our DFT code, with a search for lower electronic states, 2 runs (172 to 208 atoms): 78 to 96 s each on 16 vCPUs (AMD EPYC, Intel Xeon).", "RPBE single point on a slab in our DFT code, with a search for lower electronic states, 2 runs (172 to 208 atoms): 41 to 55 s each on 16 vCPUs (AMD EPYC).", "rev-vdW-DF2 force constants of an adsorbate by finite differences in our DFT code, 6 runs (208 atoms): 1,171 to 5,344 s each on 16 vCPUs (AMD EPYC, Intel Xeon)."]}